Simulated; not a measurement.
{"series": "Adatoms on Rh(111) under 3% of biaxial compression", "what_changes": "the adatom", "about": "These values are gathered from the members' own records, and the series may have further members that aren't given here. A pair of members is compared in the methods that have both. The methods disagree on it if two put it in opposite orders, each by more than any stated margin, and it's otherwise too close to tell if one is within that margin. Signs are counted likewise. A percentage is null where the mean size is within the margin. Agreement between methods doesn't show that they're right.", "quantities": [{"quantity": "barrier for hopping, in the easiest direction, in eV", "methods_and_checks": ["Plane-wave PAW in the DFT code. Sites and paths were searched on a learned potential that was corrected to each member's first method, and were converged in every semilocal one, while any hybrid's values are single points. A barrier for hopping is the highest saddle on the lowest route that was found from the adatom's lowest site to a copy of it, less that site's energy. On flat faces, mostly of metals, r²SCAN+rVV10's barriers have a median error of 26% against 87 measurements, which misses our mark of 20%. No strained, capped, alloyed or partly covered metal was among them."], "members": [{"member": "Al", "note": "Its own record lists a doubt.", "PBEsol": 0.157, "r²SCAN+rVV10": 0.171, "RPBE": 0.148}, {"member": "Ti", "note": "Its own record lists a doubt.", "PBEsol": 0.263, "r²SCAN+rVV10": 0.27, "RPBE": 0.246}, {"member": "Mn", "note": "Its own record lists a doubt.", "PBEsol": 0.111, "r²SCAN+rVV10": 0.095, "RPBE": 0.093}, {"member": "Co", "note": "Its own record lists a doubt.", "PBEsol": 0.14, "r²SCAN+rVV10": 0.114, "RPBE": 0.127}, {"member": "Ni", "note": "Its own record lists a doubt.", "PBEsol": 0.152, "r²SCAN+rVV10": 0.183, "RPBE": 0.142}, {"member": "Cu", "note": "Its own record lists a doubt.", "PBEsol": 0.111, "r²SCAN+rVV10": 0.11, "RPBE": 0.092}, {"member": "Mo", "note": "Its own record lists a doubt.", "PBEsol": 0.359, "r²SCAN+rVV10": 0.352, "RPBE": 0.351}, {"member": "Ru", "note": "Its own record lists a doubt.", "PBEsol": 0.142, "r²SCAN+rVV10": 0.122, "RPBE": 0.124}, {"member": "Rh", "note": "Its own record lists a doubt.", "PBEsol": 0.16, "r²SCAN+rVV10": 0.131, "RPBE": 0.144}, {"member": "Ag", "note": "Its own record lists a doubt.", "PBEsol": 0.078, "r²SCAN+rVV10": 0.073, "RPBE": 0.058}, {"member": "Ta", "note": "Its own record lists a doubt.", "PBEsol": 0.34, "r²SCAN+rVV10": 0.329, "RPBE": 0.319}, {"member": "W", "note": "Its own record lists a doubt.", "PBEsol": 0.369, "r²SCAN+rVV10": 0.348, "RPBE": 0.339}, {"member": "Ir", "note": "Its own record lists a doubt.", "PBEsol": 0.224, "r²SCAN+rVV10": 0.181, "RPBE": 0.205}, {"member": "Pt", "note": "Its own record lists a doubt.", "PBEsol": 0.188, "r²SCAN+rVV10": 0.194, "RPBE": 0.171}, {"member": "Au", "note": "Its own record lists a doubt.", "PBEsol": 0.122, "r²SCAN+rVV10": 0.118, "RPBE": 0.097}], "agreement": {"margin": 0.02, "all methods": {"on_each_member's_sign": {"agree": 15, "disagree": 0}, "on_each_pair's_order": {"agree": 79, "disagree": 0, "too_close_to_tell": 26}}, "r²SCAN+rVV10 against PBEsol": {"on_each_member's_sign": {"agree": 15, "disagree": 0}, "on_each_pair's_order": {"agree": 79, "disagree": 0, "too_close_to_tell": 26}, "mean_difference": -0.00833, "mean_absolute_difference_as_percent_of_the_mean_size": 8.3, "mean_absolute_difference_in_changes_between_members_as_percent_of_their_mean_size": 20.3}, "RPBE against PBEsol": {"on_each_member's_sign": {"agree": 15, "disagree": 0}, "on_each_pair's_order": {"agree": 87, "disagree": 0, "too_close_to_tell": 18}, "mean_difference": -0.0173, "mean_absolute_difference_as_percent_of_the_mean_size": 8.9, "mean_absolute_difference_in_changes_between_members_as_percent_of_their_mean_size": 6.2}}}, {"quantity": "adsorption energy, in eV", "methods_and_checks": ["Plane-wave PAW in the DFT code. Sites and paths were searched on a learned potential that was corrected to each member's first method, and were converged in every semilocal one, while any hybrid's values are single points. An adsorption energy is from the clean slab and the free atom, and is negative where the atom binds. Against 26 measured adsorption energies of metal atoms, nearly all on metals, r²SCAN+rVV10's median error is 26% (0.53 eV; always guessing the measured median gives 15%), and it binds too strongly in 21. That misses our mark of 10%."], "members": [{"member": "Al", "note": "Its own record lists a doubt.", "PBEsol": -4.545, "r²SCAN+rVV10": -4.56, "RPBE": -3.808}, {"member": "Ti", "note": "Its own record lists a doubt.", "PBEsol": -6.895, "r²SCAN+rVV10": -6.062, "RPBE": -5.792}, {"member": "Mn", "note": "Its own record lists a doubt.", "PBEsol": -3.892, "r²SCAN+rVV10": -3.654, "RPBE": -3.016}, {"member": "Co", "note": "Its own record lists a doubt.", "PBEsol": -4.245, "r²SCAN+rVV10": -3.762, "RPBE": -3.112}, {"member": "Ni", "note": "Its own record lists a doubt.", "PBEsol": -4.272, "r²SCAN+rVV10": -3.778, "RPBE": -3.205}, {"member": "Cu", "note": "Its own record lists a doubt.", "PBEsol": -3.364, "r²SCAN+rVV10": -3.417, "RPBE": -2.56}, {"member": "Mo", "note": "Its own record lists a doubt.", "PBEsol": -5.346, "r²SCAN+rVV10": -4.269, "RPBE": -4.106}, {"member": "Ru", "note": "Its own record lists a doubt.", "PBEsol": -5.17, "r²SCAN+rVV10": -4.535, "RPBE": -3.877}, {"member": "Rh", "note": "Its own record lists a doubt.", "PBEsol": -4.939, "r²SCAN+rVV10": -4.167, "RPBE": -3.666}, {"member": "Ag", "note": "Its own record lists a doubt.", "PBEsol": -2.725, "r²SCAN+rVV10": -2.832, "RPBE": -1.947}, {"member": "Ta", "note": "Its own record lists a doubt.", "PBEsol": -8.39, "r²SCAN+rVV10": -7.833, "RPBE": -7.042}, {"member": "W", "note": "Its own record lists a doubt.", "PBEsol": -6.901, "r²SCAN+rVV10": -6.066, "RPBE": -5.643}, {"member": "Ir", "note": "Its own record lists a doubt.", "PBEsol": -5.749, "r²SCAN+rVV10": -5.051, "RPBE": -4.381}, {"member": "Pt", "note": "Its own record lists a doubt.", "PBEsol": -5.158, "r²SCAN+rVV10": -4.947, "RPBE": -4.023}, {"member": "Au", "note": "Its own record lists a doubt.", "PBEsol": -3.259, "r²SCAN+rVV10": -3.385, "RPBE": -2.377}], "agreement": {"margin": 0.02, "all methods": {"on_each_member's_sign": {"agree": 15, "disagree": 0}, "on_each_pair's_order": {"agree": 97, "disagree": 5, "too_close_to_tell": 3}}, "r²SCAN+rVV10 against PBEsol": {"on_each_member's_sign": {"agree": 15, "disagree": 0}, "on_each_pair's_order": {"agree": 97, "disagree": 5, "too_close_to_tell": 3}, "mean_difference": 0.435, "mean_absolute_difference_as_percent_of_the_mean_size": 9.5, "mean_absolute_difference_in_changes_between_members_as_percent_of_their_mean_size": 26.0}, "RPBE against PBEsol": {"on_each_member's_sign": {"agree": 15, "disagree": 0}, "on_each_pair's_order": {"agree": 102, "disagree": 1, "too_close_to_tell": 2}, "mean_difference": 1.09, "mean_absolute_difference_as_percent_of_the_mean_size": 21.8, "mean_absolute_difference_in_changes_between_members_as_percent_of_their_mean_size": 14.5}}}]}